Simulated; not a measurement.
{"formula": "Ti5Ru4Ga", "space_group": "P4/mmm", "property": "relaxed structure and formation energy", "method": {"name": "r²SCAN", "program": "dft", "known_error": "On alloys and other crystals with few anions or none in our tests, it missed measured formation enthalpies by 0.05 eV per atom and volumes by 1.5% on average. Its competing phases and elements may have used any of our builds. Put on one zero, their energies agreed within 0.13 meV per atom in nine of ten, but about one magnetic run in fifty ended in another state."}, "notes": ["A learned potential took the relaxation's first steps, and DFT finished it. No distortion of lower symmetry was looked for, except any that an order of spins or orbitals brings, so the crystal may be unstable against one.", "The hull is built from a list of measured and predicted phases of these elements, in the same method. Most of those were relaxed by a learned potential and then loosely by DFT, which in a few left the potential's cell as it was.", "In our tests the cohesive energies of 22 transition metals missed by 0.4 eV per atom on average, and a compound carries its elements' errors in proportion.", "The states at the Fermi level are averaged over about 0.1 eV.", "A label such as Ti1 counts that element's sites, in the structure's order.", "The formation energy is relative to ω-Ti (lower in r²SCAN than its usual form), hcp Ru and α-Ga.", "Our list of phases has no other structure of this formula, so none was compared."], "values": {"formation_energy_eV_per_atom": -0.743, "energy_above_hull_meV_per_atom": 34, "cohesive_energy_eV_per_atom": 5.89, "band_gap_eV": 0.0, "states_at_fermi_level_per_eV_per_atom": 0.4, "unenhanced_sommerfeld_coefficient_mJ_per_K2_per_mol_of_atoms": 0.93, "density_g_per_cm3": 8.11, "volume_Å3_per_atom": 14.61, "magnetic_order": "none", "dimensions_of_bonding": 3, "is_polar": false, "nearest_neighbours_Å": {"Ti–Ru": 2.62, "Ti–Ga": 2.73}, "neighbours": {"Ti1": "8 Ru at 2.66 Å and 6 Ti (2 at 3.03 and 4 at 3.09 Å)", "Ti2": "8 Ru (4 at 2.65 and 4 at 2.68 Å) and 6 Ti (1 at 3.01, 1 at 3.03 and 4 at 3.09 Å)", "Ti3": "4 Ru at 2.62 Å, 4 Ga at 2.73 Å and 6 Ti (1 at 3.01, 4 at 3.09 and 1 at 3.27 Å)", "Ru1": "8 Ti (4 at 2.65 and 4 at 2.66 Å) and 6 Ru (1 at 3.05, 1 at 3.06 and 4 at 3.09 Å)", "Ru2": "8 Ti (4 at 2.62 and 4 at 2.68 Å), 5 Ru (1 at 3.06 and 4 at 3.09 Å) and 1 Ga at 3.09 Å", "Ga": "8 Ti at 2.73 Å, 4 Ga at 3.09 Å and 2 Ru at 3.09 Å"}, "lowest_mixture_of_other_formulas": [{"formula": "TiRu", "space_group": "Pm-3m", "share_of_atoms": 0.8, "formation_energy_eV_per_atom": -0.839, "structure_is_from": "the Materials Project"}, {"formula": "TiGa", "space_group": "P4/mmm", "share_of_atoms": 0.2, "formation_energy_eV_per_atom": -0.527, "structure_is_from": "the Materials Project"}], "energy_above_that_mixture_meV_per_atom": 34}, "structure": {"cell": {"a": 3.086, "c": 15.35}, "sites": [["Ti", "1a", 0, 0, 0], ["Ti", "2g", 0, 0, 0.1977], ["Ti", "2g", 0, 0, 0.3936], ["Ru", "2h", 0.5, 0.5, 0.0994], ["Ru", "2h", 0.5, 0.5, 0.2986], ["Ga", "1d", 0.5, 0.5, 0.5]], "relaxed_in": "r²SCAN", "before_relaxation": {"source": "a calculated one from the Alexandria database", "space_group": "P4/mmm", "cell": {"a": 3.097, "c": 15.502}, "sites": [["Ti", "1a", 0, 0, 0], ["Ti", "2g", 0, 0, 0.1974], ["Ti", "2g", 0, 0, 0.3931], ["Ru", "2h", 0.5, 0.5, 0.0991], ["Ru", "2h", 0.5, 0.5, 0.2977], ["Ga", "1d", 0.5, 0.5, 0.5]]}}, "notes_on_the_results": {"notes": ["No lower state came from starting with parallel or opposed spins."]}, "run_times": {"relaxation_and_ground_state": ["The learned potential PET-MAD, first guess at the structure, which DFT may not use (10 atoms): 13 s on 4 vCPUs (AMD EPYC).", "r²SCAN single point, 7 runs (10 atoms): from 8 s (256 k-points, light settings) to 21 s (576 k-points) on 4 vCPUs (AMD EPYC), summing to 1.8 min.", "r²SCAN single point, 4 runs (20 atoms, 128 k-points, spin-polarised, light settings): 11 to 17 s each on 16 vCPUs (AMD EPYC), summing to 54 s.", "r²SCAN relaxation, 2 runs (10 atoms): 10 s (288 k-points, 6 steps) and 11 s (576 k-points, 5 steps) on 16 vCPUs (AMD EPYC).", "r²SCAN single point with band energies (10 atoms, 324 k-points, bands at 162 k-points): 9 s on 16 vCPUs (AMD EPYC).", "Together these used 30 vCPU-minutes."]}}